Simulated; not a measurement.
{"material": "amorphous Ti₀.₅Y₀.₅O₁.₀₇N₀.₄₆ on Ge", "family": "amorphous insulators on silicon, germanium and other cubic channels", "design": {"channel": "Ge", "host": "Y", "guest": "Ti", "share": 0.5, "nitrogen": 0.3}, "what": "one periodic stack of amorphous Ti₀.₅Y₀.₅O₁.₀₇N₀.₄₆ and Ge(001), with two interfaces", "formula": "Ti26Y26Ge88N28O65", "method": "A stack is periodic, with two abrupt interfaces on Ge(001), and has no native oxide, interlayer, hydrogen or fixed charge. The insulator has just enough extra anions to take the electrons of the faces' cut bonds. The insulator was melted and quenched between the faces by the learned potential PET-MAD, with every mass set to 25 u, under restraints that keep the channel whole, its back bonds free of anions, the anions apart and the film unpolarised. Then r²SCAN relaxed it for up to about eight steps at one k-point, with the channel's inner planes held, and lined up the two sides by the potentials at their atoms. The insulator's edges are medians over 6 cells of the glass alone, which PET-MAD quenched and r²SCAN relaxed. They are from PBE0 with 1/ε∞ of exact exchange, in one snapshot of PET-MAD's zero-point and 300 K vibrations. The channel's edges are HSE06's at r²SCAN's lattice, with the valence edge raised as spin–orbit coupling raises r²SCAN's. The code is our DFT code, but for the channel's lattice and spin–orbit shift and the glass's ε∞, which are VASP's.", "check_against_measurements": {"summary": "This method failed its check, against internal photoemission from one group on 12 channels and photoemission from seven groups on silicon. Between channels, a change in the insulator's conduction edge over the channel's valence edge was 0.68 eV off (root mean square), where 0.5 was allowed and predicting no change gives 0.70. A change of insulator was 0.69 eV off for electrons, against 0.64, and 0.87 for holes, against 0.92. Without silica, both were about twice as far off as predicting no change. Against internal photoemission, the conduction edges of insulators other than silica lay 0.5 eV too low on silicon, on average, and 0.5 eV too high on germanium. Barriers for holes were 0.7 eV too high on average, and Al₂O₃'s and HfO₂'s on silicon 0.9 to 2.3 eV too high. Nine of the alloy channels weren't compared, SiGe among them. The channel's gap, which the barrier for electrons subtracts, is unchecked, as are the density, the permittivity and the bonds.", "properties": {}}, "caveats": ["The potential feels no long-range field, and it sets where the ions near the interface end up, and so the interface's dipole. Melting eight pairs again in r²SCAN moved their mean barriers by up to 0.7 eV, and the standard errors leave that out.", "A stack has a gap if r²SCAN gives it over 0.3 eV at its one k-point. The others are averaged in, and the mean is unsound if they are the majority.", "By our own rule, a cell is partly crystallised if its cations' strongest Bragg peak is over half a perfect crystal's. Glassy ones have 0.15 to 0.4 of it, and some lie between.", "The hybrid's gaps of these glasses can miss those of real films by about 2 eV either way. Silica's is 9.9 eV against a measured 8.9 (Afanas'ev and Stesmans, 2000)."], "this_stack": {"electron_barrier_ev": 1.854, "hole_barrier_ev": 1.539, "r2scan_gap_at_one_k_point_ev": 0.181}, "mean_of_all_stacks": {"electron_barrier_ev": 1.512, "hole_barrier_ev": 1.881, "percent_with_a_gap": 70.0}, "partly_crystallised": false, "strongest_bragg_peak_of_the_cations": 0.208, "mean_atom_of_the_channel_faces": {"bonds_to_insulator_anions": 1.875, "bonds_to_insulator_cations": 0.0, "bonds_along_the_face": 0.125, "share_with_under_four_bonds": 0.0}, "largest_force_left_ev_angstrom": 0.057, "quench_ps": 13.8, "structure_from_learned_potential": {"lattice_angstrom": [[11.361, 0.0, 0.0], [0.0, 11.361, 0.0], [0.0, 0.0, 31.913]], "sites_fractional": [["Ge", 0.9815, 0.9679, 0.4493], ["Ge", 0.2609, 0.2704, 0.4519], ["Ge", 0.0314, 0.5064, 0.4504], ["Ge", 0.2218, 0.7247, 0.4453], ["Ge", 0.5383, 0.0323, 0.4472], ["Ge", 0.7245, 0.2747, 0.445], ["Ge", 0.4631, 0.4842, 0.4552], ["Ge", 0.7765, 0.767, 0.4434], ["Ge", 0.1322, 0.3735, 0.4014], ["Ge", 0.3713, 0.1248, 0.4068], ["Ge", 0.1166, 0.8657, 0.3998], ["Ge", 0.3744, 0.6232, 0.4042], ["Ge", 0.6004, 0.3869, 0.399], ["Ge", 0.873, 0.1357, 0.409], ["Ge", 0.6342, 0.8832, 0.4012], ["Ge", 0.8811, 0.6128, 0.4036], ["Ge", 0.0002, 0.2496, 0.3592], ["Ge", 0.2492, 0.9981, 0.3593], ["Ge", 0.9938, 0.7425, 0.3558], ["Ge", 0.253, 0.5018, 0.3567], ["Ge", 0.4915, 0.2456, 0.3568], ["Ge", 0.7584, 0.0085, 0.3576], ["Ge", 0.501, 0.752, 0.3592], ["Ge", 0.7461, 0.4983, 0.3576], ["Ge", 0.125, 0.125, 0.3115], ["Ge", 0.375, 0.375, 0.3115], ["Ge", 0.125, 0.625, 0.3115], ["Ge", 0.375, 0.875, 0.3115], ["Ge", 0.625, 0.125, 0.3115], ["Ge", 0.875, 0.375, 0.3115], ["Ge", 0.625, 0.625, 0.3115], ["Ge", 0.875, 0.875, 0.3115], ["Ge", 0.0, 0.0, 0.267], ["Ge", 0.25, 0.25, 0.267], ["Ge", 0.0, 0.5, 0.267], ["Ge", 0.25, 0.75, 0.267], ["Ge", 0.5, 0.0, 0.267], ["Ge", 0.75, 0.25, 0.267], ["Ge", 0.5, 0.5, 0.267], ["Ge", 0.75, 0.75, 0.267], ["Ge", 0.125, 0.375, 0.2225], ["Ge", 0.375, 0.125, 0.2225], ["Ge", 0.125, 0.875, 0.2225], ["Ge", 0.375, 0.625, 0.2225], ["Ge", 0.625, 0.375, 0.2225], ["Ge", 0.875, 0.125, 0.2225], ["Ge", 0.625, 0.875, 0.2225], ["Ge", 0.875, 0.625, 0.2225], ["Ge", 0.0, 0.25, 0.178], ["Ge", 0.25, 0.0, 0.178], ["Ge", 0.0, 0.75, 0.178], ["Ge", 0.25, 0.5, 0.178], ["Ge", 0.5, 0.25, 0.178], ["Ge", 0.75, 0.0, 0.178], ["Ge", 0.5, 0.75, 0.178], ["Ge", 0.75, 0.5, 0.178], ["Ge", 0.125, 0.125, 0.1335], ["Ge", 0.375, 0.375, 0.1335], ["Ge", 0.125, 0.625, 0.1335], ["Ge", 0.375, 0.875, 0.1335], ["Ge", 0.625, 0.125, 0.1335], ["Ge", 0.875, 0.375, 0.1335], ["Ge", 0.625, 0.625, 0.1335], ["Ge", 0.875, 0.875, 0.1335], ["Ge", 0.0039, 0.9914, 0.0863], ["Ge", 0.2553, 0.2487, 0.0888], ["Ge", 0.0127, 0.4867, 0.0916], ["Ge", 0.2537, 0.7479, 0.087], ["Ge", 0.5024, 0.9977, 0.0862], ["Ge", 0.7586, 0.2433, 0.0908], ["Ge", 0.4979, 0.499, 0.0884], ["Ge", 0.7536, 0.753, 0.0879], ["Ge", 0.1336, 0.3704, 0.0426], ["Ge", 0.3819, 0.1328, 0.0433], ["Ge", 0.1274, 0.8599, 0.0387], ["Ge", 0.3715, 0.6186, 0.0406], ["Ge", 0.6356, 0.3716, 0.0502], ["Ge", 0.8734, 0.119, 0.0433], ["Ge", 0.6355, 0.881, 0.0394], ["Ge", 0.8991, 0.6238, 0.0527], ["Ge", 0.0348, 0.2103, 0.0021], ["Ge", 0.2492, 0.0086, 0.9991], ["Ge", 0.019, 0.6867, 0.9929], ["Ge", 0.2038, 0.5351, 0.9961], ["Ge", 0.5336, 0.2485, 0.0015], ["Ge", 0.7311, 0.0334, 0.9918], ["Ge", 0.5355, 0.7162, 0.0004], ["Ge", 0.7669, 0.5035, 0.0135], ["Ti", 0.6421, 0.3144, 0.8775], ["O", 0.4708, 0.2276, 0.6411], ["O", 0.7673, 0.9825, 0.8577], ["O", 0.5329, 0.6882, 0.9458], ["O", 0.3416, 0.7731, 0.5692], ["Y", 0.5182, 0.7375, 0.7799], ["N", 0.7494, 0.3954, 0.4819], ["O", 0.5959, 0.0939, 0.7012], ["N", 0.4496, 0.9596, 0.7723], ["O", 0.4318, 0.4571, 0.6096], ["O", 0.8062, 0.9427, 0.6512], ["Ti", 0.2919, 0.9054, 0.7845], ["Ti", 0.6232, 0.2159, 0.6524], ["O", 0.073, 0.6717, 0.6498], ["O", 0.8847, 0.7564, 0.7081], ["O", 0.3328, 0.6729, 0.6439], ["N", 0.4581, 0.2256, 0.7698], ["O", 0.9982, 0.0399, 0.8029], ["Ti", 0.9253, 0.0684, 0.6631], ["N", 0.0972, 0.7838, 0.5544], ["Y", 0.5855, 0.0228, 0.8312], ["O", 0.2185, 0.0029, 0.5629], ["N", 0.2392, 0.9782, 0.8314], ["N", 0.7778, 0.2346, 0.8944], ["O", 0.8054, 0.693, 0.8686], ["O", 0.7204, 0.7019, 0.4907], ["O", 0.8818, 0.8584, 0.4725], ["Y", 0.9069, 0.3892, 0.9086], ["O", 0.2, 0.235, 0.5021], ["O", 0.8523, 0.7183, 0.6142], ["Ti", 0.665, 0.9325, 0.6134], ["Y", 0.6797, 0.5211, 0.6138], ["N", 0.6045, 0.831, 0.8321], ["O", 0.5427, 0.6612, 0.586], ["Y", 0.1879, 0.5449, 0.6929], ["N", 0.946, 0.359, 0.5928], ["Y", 0.9859, 0.8688, 0.7576], ["O", 0.4799, 0.3211, 0.9562], ["O", 0.6887, 0.1031, 0.6082], ["O", 0.8197, 0.4845, 0.9621], ["N", 0.6506, 0.4771, 0.8953], ["Ti", 0.7564, 0.8114, 0.8254], ["O", 0.0686, 0.9897, 0.4969], ["O", 0.4508, 0.2091, 0.5527], ["O", 0.3299, 0.953, 0.9556], ["Y", 0.2032, 0.8175, 0.6201], ["Ti", 0.4706, 0.4214, 0.6677], ["N", 0.0782, 0.4154, 0.6565], ["Ti", 0.3243, 0.2914, 0.7426], ["N", 0.3439, 0.4178, 0.7035], ["Y", 0.4483, 0.1084, 0.9287], ["O", 0.7198, 0.6718, 0.786], ["O", 0.6711, 0.6277, 0.0024], ["Ti", 0.8894, 0.1155, 0.7716], ["O", 0.0084, 0.2741, 0.9518], ["Ti", 0.8361, 0.0792, 0.8956], ["O", 0.1653, 0.5531, 0.8429], ["N", 0.7702, 0.5299, 0.5497], ["Ti", 0.3335, 0.6025, 0.8365], ["O", 0.0634, 0.4904, 0.7412], ["O", 0.2734, 0.1626, 0.9041], ["Y", 0.6531, 0.2912, 0.7581], ["N", 0.1125, 0.3182, 0.8758], ["Ti", 0.0745, 0.2695, 0.6252], ["N", 0.8254, 0.9996, 0.9486], ["Y", 0.0552, 0.404, 0.8031], ["Y", 0.925, 0.376, 0.7076], ["N", 0.5138, 0.5412, 0.5057], ["Y", 0.6118, 0.1246, 0.5399], ["O", 0.6875, 0.326, 0.6137], ["O", 0.2839, 0.8195, 0.4852], ["O", 0.2683, 0.4795, 0.949], ["O", 0.0542, 0.5272, 0.9179], ["O", 0.2315, 0.3196, 0.7884], ["Ti", 0.4948, 0.7194, 0.6811], ["N", 0.8455, 0.513, 0.6597], ["Y", 0.7181, 0.9392, 0.7162], ["Ti", 0.8647, 0.389, 0.5297], ["O", 0.7248, 0.1227, 0.7781], ["O", 0.3251, 0.759, 0.8128], ["O", 0.6183, 0.7668, 0.7201], ["Y", 0.3253, 0.8574, 0.887], ["Y", 0.515, 0.8168, 0.5409], ["O", 0.5735, 0.8547, 0.6499], ["Ti", 0.184, 0.889, 0.5246], ["O", 0.8342, 0.2075, 0.6686], ["O", 0.633, 0.1544, 0.468], ["Y", 0.3383, 0.3604, 0.5449], ["N", 0.6007, 0.1175, 0.9792], ["Ti", 0.076, 0.9484, 0.846], ["O", 0.9426, 0.2685, 0.7675], ["Ti", 0.1319, 0.6256, 0.5378], ["Y", 0.4592, 0.5031, 0.9218], ["Y", 0.8577, 0.7255, 0.5475], ["O", 0.602, 0.3373, 0.6925], ["N", 0.1254, 0.0946, 0.9763], ["N", 0.8233, 0.2241, 0.5388], ["N", 0.975, 0.1312, 0.6056], ["Y", 0.3664, 0.0982, 0.6009], ["O", 0.7753, 0.4475, 0.7508], ["Y", 0.0759, 0.1435, 0.5421], ["Ti", 0.9715, 0.51, 0.6233], ["O", 0.5158, 0.9802, 0.5815], ["Ti", 0.457, 0.088, 0.7356], ["O", 0.4669, 0.5678, 0.8108], ["O", 0.9181, 0.4813, 0.8454], ["O", 0.3468, 0.4304, 0.8705], ["O", 0.2028, 0.2454, 0.59], ["Ti", 0.1141, 0.1815, 0.9129], ["N", 0.3626, 0.3747, 0.4738], ["O", 0.0019, 0.5769, 0.5632], ["O", 0.1265, 0.8447, 0.8979], ["N", 0.9118, 0.0329, 0.7216], ["O", 0.3598, 0.6595, 0.8881], ["O", 0.7065, 0.855, 0.5656], ["O", 0.7991, 0.8941, 0.7765], ["Ti", 0.9424, 0.7785, 0.6554], ["O", 0.4705, 0.9777, 0.8836], ["N", 0.0126, 0.8131, 0.8235], ["O", 0.9937, 0.4181, 0.4948], ["N", 0.3047, 0.1379, 0.7173], ["Y", 0.7428, 0.611, 0.7168], ["N", 0.1234, 0.6229, 0.4757], ["O", 0.2797, 0.9771, 0.6512], ["O", 0.0435, 0.9083, 0.6551], ["N", 0.5625, 0.5682, 0.6748], ["Ti", 0.8361, 0.228, 0.5968], ["Ti", 0.1806, 0.4584, 0.8937], ["O", 0.3915, 0.7195, 0.7228], ["O", 0.6612, 0.3475, 0.8224], ["Ti", 0.3907, 0.6187, 0.5932], ["Y", 0.7398, 0.5241, 0.8261], ["O", 0.2608, 0.5458, 0.5599], ["Y", 0.3288, 0.2514, 0.8441], ["O", 0.0864, 0.1554, 0.6754], ["O", 0.1778, 0.9251, 0.7389], ["Ti", 0.1924, 0.0381, 0.6942], ["Y", 0.7318, 0.6456, 0.9295], ["O", 0.5099, 0.2104, 0.8712], ["N", 0.0106, 0.0627, 0.8925], ["Y", 0.0133, 0.9256, 0.9468], ["Ti", 0.6769, 0.5374, 0.5016], ["O", 0.5293, 0.9719, 0.4978], ["Y", 0.007, 0.6808, 0.8752], ["N", 0.9348, 0.7353, 0.949]]}, "structure_after_r2scan": {"lattice_angstrom": [[11.361, 0.0, 0.0], [0.0, 11.361, 0.0], [0.0, 0.0, 31.913]], "sites_fractional": [["Ge", 0.9882, 0.9725, 0.4481], ["Ge", 0.2563, 0.2758, 0.4509], ["Ge", 0.024, 0.5094, 0.4497], ["Ge", 0.2161, 0.7286, 0.4445], ["Ge", 0.5355, 0.0364, 0.4472], ["Ge", 0.7229, 0.278, 0.4458], ["Ge", 0.4592, 0.4864, 0.4523], ["Ge", 0.7776, 0.7738, 0.4413], ["Ge", 0.1255, 0.3762, 0.4006], ["Ge", 0.3684, 0.1269, 0.4067], ["Ge", 0.1166, 0.869, 0.3976], ["Ge", 0.3686, 0.6262, 0.4018], ["Ge", 0.6002, 0.3855, 0.3975], ["Ge", 0.873, 0.1371, 0.4086], ["Ge", 0.6304, 0.8865, 0.4009], ["Ge", 0.877, 0.6156, 0.4024], ["Ge", 0.9983, 0.2492, 0.3583], ["Ge", 0.2505, 0.9993, 0.3584], ["Ge", 0.994, 0.7423, 0.3555], ["Ge", 0.2502, 0.5006, 0.3564], ["Ge", 0.4904, 0.2451, 0.3567], ["Ge", 0.7578, 0.0092, 0.3579], ["Ge", 0.5, 0.7525, 0.3585], ["Ge", 0.7448, 0.4982, 0.3569], ["Ge", 0.125, 0.125, 0.3115], ["Ge", 0.375, 0.375, 0.3115], ["Ge", 0.125, 0.625, 0.3115], ["Ge", 0.375, 0.875, 0.3115], ["Ge", 0.625, 0.125, 0.3115], ["Ge", 0.875, 0.375, 0.3115], ["Ge", 0.625, 0.625, 0.3115], ["Ge", 0.875, 0.875, 0.3115], ["Ge", 0.0, 0.0, 0.267], ["Ge", 0.25, 0.25, 0.267], ["Ge", 0.0, 0.5, 0.267], ["Ge", 0.25, 0.75, 0.267], ["Ge", 0.5, 0.0, 0.267], ["Ge", 0.75, 0.25, 0.267], ["Ge", 0.5, 0.5, 0.267], ["Ge", 0.75, 0.75, 0.267], ["Ge", 0.125, 0.375, 0.2225], ["Ge", 0.375, 0.125, 0.2225], ["Ge", 0.125, 0.875, 0.2225], ["Ge", 0.375, 0.625, 0.2225], ["Ge", 0.625, 0.375, 0.2225], ["Ge", 0.875, 0.125, 0.2225], ["Ge", 0.625, 0.875, 0.2225], ["Ge", 0.875, 0.625, 0.2225], ["Ge", 0.0, 0.25, 0.178], ["Ge", 0.25, 0.0, 0.178], ["Ge", 0.0, 0.75, 0.178], ["Ge", 0.25, 0.5, 0.178], ["Ge", 0.5, 0.25, 0.178], ["Ge", 0.75, 0.0, 0.178], ["Ge", 0.5, 0.75, 0.178], ["Ge", 0.75, 0.5, 0.178], ["Ge", 0.125, 0.125, 0.1335], ["Ge", 0.375, 0.375, 0.1335], ["Ge", 0.125, 0.625, 0.1335], ["Ge", 0.375, 0.875, 0.1335], ["Ge", 0.625, 0.125, 0.1335], ["Ge", 0.875, 0.375, 0.1335], ["Ge", 0.625, 0.625, 0.1335], ["Ge", 0.875, 0.875, 0.1335], ["Ge", 0.0011, 0.9932, 0.086], ["Ge", 0.2537, 0.2494, 0.0886], ["Ge", 0.0105, 0.4887, 0.0917], ["Ge", 0.2517, 0.7488, 0.0871], ["Ge", 0.5009, 0.9995, 0.086], ["Ge", 0.7559, 0.2456, 0.0907], ["Ge", 0.497, 0.4996, 0.0884], ["Ge", 0.7508, 0.7546, 0.0877], ["Ge", 0.1302, 0.3708, 0.0424], ["Ge", 0.3793, 0.1334, 0.0419], ["Ge", 0.1222, 0.8598, 0.0386], ["Ge", 0.3665, 0.6163, 0.0405], ["Ge", 0.6318, 0.3722, 0.0489], ["Ge", 0.8685, 0.1202, 0.0428], ["Ge", 0.6331, 0.8835, 0.0382], ["Ge", 0.8964, 0.6265, 0.0525], ["Ge", 0.0293, 0.2122, 0.0019], ["Ge", 0.241, 0.0094, 0.9989], ["Ge", 0.013, 0.688, 0.9921], ["Ge", 0.1971, 0.5362, 0.9963], ["Ge", 0.529, 0.2501, 1.0], ["Ge", 0.7255, 0.038, 0.9903], ["Ge", 0.5312, 0.7156, 0.0015], ["Ge", 0.7637, 0.5067, 0.0135], ["Ti", 0.6325, 0.3177, 0.8784], ["O", 0.4567, 0.2371, 0.6405], ["O", 0.755, 0.9911, 0.8552], ["O", 0.5263, 0.6885, 0.9465], ["O", 0.3151, 0.8181, 0.5661], ["Y", 0.5032, 0.7417, 0.7785], ["N", 0.7492, 0.4055, 0.4784], ["O", 0.577, 0.0937, 0.6975], ["N", 0.4368, 0.9618, 0.7701], ["O", 0.4033, 0.4534, 0.6086], ["O", 0.784, 0.9511, 0.6524], ["Ti", 0.2789, 0.9069, 0.7835], ["Ti", 0.6101, 0.223, 0.6525], ["O", 0.0572, 0.6756, 0.6499], ["O", 0.8701, 0.7613, 0.7088], ["O", 0.314, 0.6833, 0.6408], ["N", 0.4454, 0.2303, 0.7702], ["O", 0.9865, 0.0408, 0.8025], ["Ti", 0.9084, 0.0732, 0.6628], ["N", 0.0834, 0.789, 0.5516], ["Y", 0.571, 0.0301, 0.8313], ["O", 0.2027, 0.0208, 0.5626], ["N", 0.2298, 0.9822, 0.83], ["N", 0.772, 0.2399, 0.8928], ["O", 0.7938, 0.7005, 0.868], ["O", 0.7311, 0.7065, 0.4886], ["O", 0.8819, 0.8678, 0.4679], ["Y", 0.9005, 0.3933, 0.909], ["O", 0.1889, 0.2429, 0.5], ["O", 0.8341, 0.7225, 0.6139], ["Ti", 0.6492, 0.9412, 0.6138], ["Y", 0.6711, 0.5304, 0.6135], ["N", 0.5892, 0.8377, 0.8303], ["O", 0.5166, 0.6615, 0.5809], ["Y", 0.1729, 0.5466, 0.6942], ["N", 0.9295, 0.3682, 0.5919], ["Y", 0.9749, 0.8731, 0.7577], ["O", 0.4719, 0.3239, 0.9551], ["O", 0.6754, 0.1143, 0.6068], ["O", 0.8137, 0.4889, 0.9617], ["N", 0.6416, 0.481, 0.8952], ["Ti", 0.7404, 0.8169, 0.8252], ["O", 0.0704, 0.9961, 0.4944], ["O", 0.4308, 0.2176, 0.5517], ["O", 0.3183, 0.9546, 0.9542], ["Y", 0.1837, 0.8255, 0.622], ["Ti", 0.4561, 0.42, 0.6678], ["N", 0.0629, 0.4203, 0.656], ["Ti", 0.3119, 0.2961, 0.7439], ["N", 0.3305, 0.4217, 0.7035], ["Y", 0.4366, 0.1096, 0.9289], ["O", 0.7041, 0.6777, 0.7854], ["O", 0.6679, 0.6305, 0.0024], ["Ti", 0.874, 0.1163, 0.7727], ["O", 0.0009, 0.2773, 0.9517], ["Ti", 0.8276, 0.0837, 0.8942], ["O", 0.1563, 0.5552, 0.8417], ["N", 0.7586, 0.5377, 0.5491], ["Ti", 0.3247, 0.6044, 0.8363], ["O", 0.0503, 0.4884, 0.7413], ["O", 0.2632, 0.1647, 0.9028], ["Y", 0.6415, 0.2968, 0.7596], ["N", 0.1025, 0.3236, 0.8755], ["Ti", 0.0591, 0.2739, 0.6248], ["N", 0.8163, 0.0019, 0.9462], ["Y", 0.0419, 0.4053, 0.8043], ["Y", 0.9091, 0.3788, 0.7083], ["N", 0.5156, 0.559, 0.4977], ["Y", 0.596, 0.1363, 0.5406], ["O", 0.6697, 0.3376, 0.6146], ["O", 0.2793, 0.8238, 0.4827], ["O", 0.2592, 0.4835, 0.9484], ["O", 0.0455, 0.5322, 0.9168], ["O", 0.2169, 0.3199, 0.789], ["Ti", 0.4793, 0.7245, 0.6798], ["N", 0.8323, 0.5195, 0.6604], ["Y", 0.7036, 0.9492, 0.7188], ["Ti", 0.8596, 0.4002, 0.5321], ["O", 0.7051, 0.1197, 0.7738], ["O", 0.3141, 0.7605, 0.8111], ["O", 0.6029, 0.7732, 0.7173], ["Y", 0.3148, 0.8602, 0.8867], ["Y", 0.4986, 0.8296, 0.5433], ["O", 0.5516, 0.8513, 0.6439], ["Ti", 0.1982, 0.8873, 0.5292], ["O", 0.8172, 0.2133, 0.6674], ["O", 0.6264, 0.1605, 0.4673], ["Y", 0.3138, 0.3608, 0.5442], ["N", 0.5994, 0.1247, 0.9748], ["Ti", 0.069, 0.9502, 0.8454], ["O", 0.921, 0.2707, 0.7687], ["Ti", 0.1147, 0.6324, 0.5359], ["Y", 0.449, 0.5081, 0.9227], ["Y", 0.8473, 0.7357, 0.5481], ["O", 0.5864, 0.3408, 0.6938], ["N", 0.1175, 0.096, 0.9755], ["N", 0.8009, 0.2401, 0.5384], ["N", 0.9583, 0.1386, 0.604], ["Y", 0.3503, 0.1055, 0.602], ["O", 0.761, 0.4538, 0.7498], ["Y", 0.0664, 0.1441, 0.5406], ["Ti", 0.9578, 0.5162, 0.6242], ["O", 0.5024, 0.9955, 0.5812], ["Ti", 0.4452, 0.0925, 0.7354], ["O", 0.4556, 0.5709, 0.8083], ["O", 0.9066, 0.4884, 0.8452], ["O", 0.3386, 0.4365, 0.8699], ["O", 0.1855, 0.2553, 0.5883], ["Ti", 0.1041, 0.1845, 0.9126], ["N", 0.3571, 0.3809, 0.4722], ["O", 0.9867, 0.5817, 0.5619], ["O", 0.1153, 0.8501, 0.8961], ["N", 0.9003, 0.0418, 0.7212], ["O", 0.3527, 0.6643, 0.8875], ["O", 0.6918, 0.8641, 0.5655], ["O", 0.7901, 0.8986, 0.7766], ["Ti", 0.9252, 0.779, 0.6559], ["O", 0.4586, 0.9806, 0.8834], ["N", 0.0146, 0.813, 0.821], ["O", 0.9885, 0.4248, 0.4946], ["N", 0.293, 0.1449, 0.7167], ["Y", 0.7286, 0.6184, 0.7173], ["N", 0.1162, 0.6272, 0.4731], ["O", 0.2607, 0.985, 0.651], ["O", 0.0199, 0.9112, 0.6524], ["N", 0.5431, 0.5716, 0.6707], ["Ti", 0.8204, 0.2353, 0.5963], ["Ti", 0.1722, 0.463, 0.8934], ["O", 0.3748, 0.722, 0.7209], ["O", 0.6534, 0.3513, 0.823], ["Ti", 0.3746, 0.607, 0.5951], ["Y", 0.7267, 0.5303, 0.8269], ["O", 0.252, 0.562, 0.5566], ["Y", 0.3192, 0.256, 0.8446], ["O", 0.0715, 0.1607, 0.6737], ["O", 0.1645, 0.9292, 0.7375], ["Ti", 0.1788, 0.0477, 0.6951], ["Y", 0.7233, 0.6487, 0.9299], ["O", 0.5013, 0.2117, 0.8707], ["N", 0.0018, 0.0673, 0.8912], ["Y", 0.0036, 0.9283, 0.9463], ["Ti", 0.6769, 0.5448, 0.4986], ["O", 0.5212, 0.9785, 0.4976], ["Y", 0.9967, 0.6832, 0.8737], ["N", 0.9286, 0.7387, 0.9485]]}, "definitions": "The barrier for holes is the channel's valence edge less the insulator's, and that for electrons is the insulator's conduction edge less the channel's. By our own rule, the glass's valence edge passes over one filled level for every 20 anions, which in oxides usually puts it 0.2 to 0.7 eV under the highest, and with nitrogen can put it further. Its conduction edge passes over up to as many empty levels that are spread over fewer than ten atoms.", "run_times": ["r²SCAN and HSE06 on the channel's crystal in our DFT code (8 atoms): 44 s on 16 vCPUs (Intel Xeon).", "melt, quench and vibrations of the glass with PET-MAD, 6 runs (106 atoms): 1,132 to 1,298 s each on 4 vCPUs (Intel Xeon).", "r²SCAN relaxation of the glass in our DFT code, 6 runs (106 atoms): 189 to 820 s each on 16 vCPUs (AMD EPYC, Intel Xeon).", "levels of the glass in our DFT code, once with HSE06 and twice with dielectric-dependent PBE0, 6 runs (106 atoms): 307 to 588 s each on 16 vCPUs (AMD EPYC, Intel Xeon).", "melt and quench of the insulator on the channel with PET-MAD, 10 runs (233 atoms): 724 to 2,183 s each on 16 vCPUs (AMD EPYC, Intel Xeon).", "r²SCAN relaxation of the stack in our DFT code, 10 runs (233 atoms): 303 to 699 s each on 16 vCPUs (AMD EPYC, Intel Xeon)."]}